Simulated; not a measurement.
{"formula": "Rh2MoO6", "space_group": "P4_2/mnm", "property": "surface energy and work function", "of": {"face": "(1 1 0)", "termination": "3 O, with Rh4Mo2O6 at 1.29 Å beneath it as cut"}, "method": {"name": "r²SCAN on a slab", "program": "dft", "known_error": "In our r²SCAN tests, work functions were 0.2 eV too low on average and up to 0.7 (37 faces of 16 crystals), and five elements' mean surface energies within 21% of measurement; compounds' are untested."}, "notes": ["The surface stress is rough: in our test on one face of a metal, it went from 0.8 to 1.9 N/m with the mesh and the thickness.", "The cut breaks 6.8 Rh–O (1.98 Å) and 3.4 Mo–O (1.97 Å) bonds per nm², for the two new faces together.", "The slab is bare and stoichiometric. A learned potential (PET-OMat) chose its cut and starting positions, from which r²SCAN relaxed it. A reconstruction may have been missed, and no other thickness was tried."], "structure": {"cell": {"a": 4.61, "c": 9.07}, "sites": [["Rh", "4e", 0, 0, 0.3314], ["Mo", "2a", 0, 0, 0], ["O", "4f", 0.3019, 0.3019, 0], ["O", "8j", 0.3033, 0.3033, 0.3435]], "relaxed_in": "r²SCAN", "starting_structure": "a measured one from the Crystallography Open Database", "slab": {"atoms": 72, "thickness_A": 13.0, "surface_cell": {"a": 6.52, "b": 9.07, "gamma": 90.0}}}, "values": {"surface_energy_J_per_m2": 1.15, "work_function_eV": 5.85, "tensile_surface_stress_averaged_over_directions_N_per_m": 0.3, "outer_atoms_move_out_from_slab_middle_A": {"O": -0.01}}, "ground_state": {"method": "r²SCAN", "program": "dft", "energy_above_hull_meV_per_atom": 0, "magnetic_order": "none"}, "notes_on_the_results": {"notes": ["Another cut of this face gives 1.29 J/m²."]}, "run_times": {"this_property": ["The learned potential PET-OMat, first guess at the structure, which DFT may not use (18 atoms): 11 s on 4 vCPUs (Intel Xeon).", "The learned potential PET-OMat, screening and relaxations of candidate slabs, 4 runs: from 98 s (at most 112 atoms, 1 face) to 5.2 min (at most 112 atoms, 12 faces) on 16 vCPUs, summing to 12 min.", "r²SCAN relaxation in a fixed cell, 5 runs (cell with vacuum): from 26 s (36 atoms, 64 k-points, 6 steps) to 6.4 min (72 atoms, 32 k-points, 10 steps) on 16 vCPUs, summing to 14 min.", "r²SCAN single point, 9 runs: from 16 s (18 atoms, 1,152 k-points) to 6.8 min (72 atoms, 72 k-points, cell with vacuum) on 16 vCPUs, summing to 15 min.", "Together these used 11 vCPU-hours.", "These runs were for 5 cuts of its faces together."]}}